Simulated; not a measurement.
{"formula": "Gd2O3", "space_group": "Ia-3", "property": "the band gap in LAK, TASK, mTASK or HLE17, semilocal stand-ins for a hybrid", "method": {"name": "a meta-GGA made for gaps, starting from the crystal as relaxed in r²SCAN", "program": "VASP 6.6.1", "settings": {"functional": "LAK"}, "run_in": "LAK", "in_general": "Each meta-GGA is self-consistent on the ground state's structure and magnetic order, without spin–orbit coupling. Against measured gaps, our mean signed errors for s–p semiconductors and for insulators over 4.5 eV were: TASK +0.1 and −0.5 eV, mTASK +0.4 and +0.5, LAK −0.2 and −2.4, HLE17 −0.3 and −1.7, and r²SCAN −0.6 and −2.5. All were low for oxides with empty d shells, and TASK averaged −0.7 in oxides and fluorides. VASP gives the levels, and our own scripts find the band edges. Any check in GPAW calls Libxc through a wrapper of our own for LAK and HLE17, and makes some of its PAW files afresh.", "caveats": ["In an insulator, potentials of this kind put the f levels of Gd too near the Fermi level. So a real gap that involves them usually comes out too small, and is often missing where the shell holds electrons."]}, "notes": ["In an insulator, potentials of this kind put the f levels of Gd too near the Fermi level. So a real gap that involves them usually comes out too small, and is often missing where the shell holds electrons."], "values": {"band_gap_in_LAK_in_eV": 4.07, "excess_of_the_least_direct_gap_over_the_band_gap_in_LAK_in_eV": 0.02}, "structure": {"cell": {"a": 10.801}, "sites": [["Gd", "8a", 0, 0, 0], ["Gd", "24d", 0.2813, 0, 0.25], ["O", "48e", 0.0993, 0.1408, 0.6292]], "relaxed_in": "r²SCAN", "starting_structure": "a measured one from the Crystallography Open Database"}, "notes_on_the_results": {"notes": ["Band gap in LAK, by VASP, on the structure and in the magnetic order that r²SCAN gave: 4.07 eV, indirect, from H to Γ. Both edges belong to the spin of the positive moments. The least direct gap within one spin is 4.09 eV, at Γ.", "Band gap in r²SCAN itself, by our DFT code in the ground state: 3.91 eV, indirect, from H to Γ.", "Moments within atomic spheres in LAK: Gd 6.90 μB (r²SCAN has 6.85)."]}, "run_times": {"this_calculation": ["VASP, LAK ground state and band-edge search, including its r²SCAN start (40 atoms, 3×3×3 k-mesh, spin-polarised): 2.8 h on 16 vCPUs (AMD EPYC)."]}}